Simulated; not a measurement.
{"series": "A free film of polar orthorhombic (Pca2₁) ZrO2 with (101) faces, 4 layers of cations thick, at its crystal's own lattice", "what_changes": "what cancels the polarisation's bound charge", "about": "These values are gathered from the members' own records, and the series may have further members that aren't given here. A pair of members is compared in the methods that have both. The methods disagree on it if two put it in opposite orders, each by more than any stated margin, and it's otherwise too close to tell if one is within that margin. Signs are counted likewise. A percentage is null where the mean size is within the margin. Agreement between methods doesn't show that they're right.", "quantities": [{"quantity": "the film's gap, in eV", "methods_and_checks": [{"for": ["nothing"], "about": "Single points, in VASP unless another code is named, on r²SCAN+rVV10 structures that the learned potential PET-MAD searched, at 0 K with static nuclei. One-shot HSE06 is HSE06's energy and levels on r²SCAN+rVV10's orbitals, without self-consistency. The crystals' ionisation energies in HSE06, one-shot or self-consistent, against 9 from photoemission on oxides and GaN: 7% off on average (our mark is 10%), and 3 are too large in size; the changes between them are 71% off (mark 50%), and 24 of 27 go the right way. This missed our marks. A search with twice the effort, from another seed, found a lower form, by over 0.02 J/m², in 0 of 40 bare films that keep their phase. The largest gain was 0.00 J/m², or 0% of their mean surface energy. The records give the forms so found, but a film with no such start may have missed as much. One-shot gaps are wider than self-consistent ones by 10% in TiO2, 32% in CeO2, and within 5% of them in our other compounds that had both."}, {"for": ["1 × (F⁻ added on the polarisation's positive face and O replaced by F on its negative one)"], "about": "Single points, in VASP unless another code is named, on r²SCAN+rVV10 structures that the learned potential PET-MAD searched, at 0 K with static nuclei. One-shot HSE06 is HSE06's energy and levels on r²SCAN+rVV10's orbitals, without self-consistency. The crystals' ionisation energies in HSE06, one-shot or self-consistent, against 9 from photoemission on oxides and GaN: 7% off on average (our mark is 10%), and 3 are too large in size; the changes between them are 71% off (mark 50%), and 24 of 27 go the right way. This missed our marks. A search with twice the effort, from another seed, found a lower form, by over 0.02 J/m², in 3 of 34 films with an ending or moved ions that keep their phase. The largest gain was 0.09 J/m², or 8% of their mean surface energy. The records give the forms so found, but a film with no such start may have missed as much. One-shot gaps are wider than self-consistent ones by 10% in TiO2, 32% in CeO2, and within 5% of them in our other compounds that had both."}, {"for": ["1 × (OH⁻ added on the polarisation's positive face and H⁺ added on its negative one)"], "about": "Single points, in VASP unless another code is named, on r²SCAN+rVV10 structures that the learned potential PET-MAD searched, at 0 K with static nuclei. One-shot HSE06 is HSE06's energy and levels on r²SCAN+rVV10's orbitals, without self-consistency. The crystals' ionisation energies in HSE06, one-shot or self-consistent, against 9 from photoemission on oxides and GaN: 7% off on average (our mark is 10%), and 3 are too large in size; the changes between them are 71% off (mark 50%), and 24 of 27 go the right way. This missed our marks. A search with twice the effort, from another seed, found a lower form, by over 0.02 J/m², in 3 of 34 films with an ending or moved ions that keep their phase. The largest gain was 0.09 J/m², or 8% of their mean surface energy. The records give the forms so found, but a film with no such start may have missed as much. With hydrogen on the faces, the levels depend on which of several nearly tied arrangements is lowest. In 33 of our first 94 watered films with several forms, those within 0.1 eV of each other differed by over 0.5 eV in the vacuum's step, and by up to 1.9 eV, or 30% of an ionisation energy. One-shot gaps are wider than self-consistent ones by 10% in TiO2, 32% in CeO2, and within 5% of them in our other compounds that had both."}], "members": [{"member": "nothing", "note": "A film that we count as having left this phase is 0.19 J/m² lower in r²SCAN+rVV10. Its faces have over 11 μC/cm² of uncancelled charge. Any faces with which it leaves its phase are passed over, so its faces needn't be those that it has at other thicknesses.", "r²SCAN+rVV10": 3.3, "one-shot HSE06": 4.46, "HSE06": 4.27}, {"member": "1 × (F⁻ added on the polarisation's positive face and O replaced by F on its negative one)", "note": "The bare film that its change counts from is only metastable, 0.19 J/m² over one that has left the phase, in r²SCAN+rVV10. Its polar shift is only rough, and can be off by up to 40% of the crystal's. It's taken from its middle cations' bonded anions alone, as the film is too thin or too rearranged for their whole cages.", "r²SCAN+rVV10": 4.06, "one-shot HSE06": 5.26, "HSE06": 5.17}, {"member": "1 × (OH⁻ added on the polarisation's positive face and H⁺ added on its negative one)", "note": "The bare film that its change counts from is only metastable, 0.19 J/m² over one that has left the phase, in r²SCAN+rVV10.", "r²SCAN+rVV10": 4.13, "one-shot HSE06": 5.32, "HSE06": 5.22}], "agreement": {"margin": 0.05, "all methods": {"on_each_member's_sign": {"agree": 3, "disagree": 0}, "on_each_pair's_order": {"agree": 2, "disagree": 0, "too_close_to_tell": 1}}, "one-shot HSE06 against r²SCAN+rVV10": {"on_each_member's_sign": {"agree": 3, "disagree": 0}, "on_each_pair's_order": {"agree": 3, "disagree": 0}, "mean_difference": 1.18, "mean_absolute_difference_as_percent_of_the_mean_size": 30.9, "mean_absolute_difference_in_changes_between_members_as_percent_of_their_mean_size": 4.8}, "HSE06 against r²SCAN+rVV10": {"on_each_member's_sign": {"agree": 3, "disagree": 0}, "on_each_pair's_order": {"agree": 2, "disagree": 0, "too_close_to_tell": 1}, "mean_difference": 1.06, "mean_absolute_difference_as_percent_of_the_mean_size": 27.6, "mean_absolute_difference_in_changes_between_members_as_percent_of_their_mean_size": 16.9}}}, {"quantity": "the crystal's ionisation energy through the film's faces, as their mean, in eV", "methods_and_checks": [{"for": ["nothing"], "about": "Single points, in VASP unless another code is named, on r²SCAN+rVV10 structures that the learned potential PET-MAD searched, at 0 K with static nuclei. One-shot HSE06 is HSE06's energy and levels on r²SCAN+rVV10's orbitals, without self-consistency. The crystals' ionisation energies in HSE06, one-shot or self-consistent, against 9 from photoemission on oxides and GaN: 7% off on average (our mark is 10%), and 3 are too large in size; the changes between them are 71% off (mark 50%), and 24 of 27 go the right way. This missed our marks. A search with twice the effort, from another seed, found a lower form, by over 0.02 J/m², in 0 of 40 bare films that keep their phase. The largest gain was 0.00 J/m², or 0% of their mean surface energy. The records give the forms so found, but a film with no such start may have missed as much. One-shot gaps are wider than self-consistent ones by 10% in TiO2, 32% in CeO2, and within 5% of them in our other compounds that had both."}, {"for": ["1 × (F⁻ added on the polarisation's positive face and O replaced by F on its negative one)"], "about": "Single points, in VASP unless another code is named, on r²SCAN+rVV10 structures that the learned potential PET-MAD searched, at 0 K with static nuclei. One-shot HSE06 is HSE06's energy and levels on r²SCAN+rVV10's orbitals, without self-consistency. The crystals' ionisation energies in HSE06, one-shot or self-consistent, against 9 from photoemission on oxides and GaN: 7% off on average (our mark is 10%), and 3 are too large in size; the changes between them are 71% off (mark 50%), and 24 of 27 go the right way. This missed our marks. A search with twice the effort, from another seed, found a lower form, by over 0.02 J/m², in 3 of 34 films with an ending or moved ions that keep their phase. The largest gain was 0.09 J/m², or 8% of their mean surface energy. The records give the forms so found, but a film with no such start may have missed as much. One-shot gaps are wider than self-consistent ones by 10% in TiO2, 32% in CeO2, and within 5% of them in our other compounds that had both."}, {"for": ["1 × (OH⁻ added on the polarisation's positive face and H⁺ added on its negative one)"], "about": "Single points, in VASP unless another code is named, on r²SCAN+rVV10 structures that the learned potential PET-MAD searched, at 0 K with static nuclei. One-shot HSE06 is HSE06's energy and levels on r²SCAN+rVV10's orbitals, without self-consistency. The crystals' ionisation energies in HSE06, one-shot or self-consistent, against 9 from photoemission on oxides and GaN: 7% off on average (our mark is 10%), and 3 are too large in size; the changes between them are 71% off (mark 50%), and 24 of 27 go the right way. This missed our marks. A search with twice the effort, from another seed, found a lower form, by over 0.02 J/m², in 3 of 34 films with an ending or moved ions that keep their phase. The largest gain was 0.09 J/m², or 8% of their mean surface energy. The records give the forms so found, but a film with no such start may have missed as much. With hydrogen on the faces, the levels depend on which of several nearly tied arrangements is lowest. In 33 of our first 94 watered films with several forms, those within 0.1 eV of each other differed by over 0.5 eV in the vacuum's step, and by up to 1.9 eV, or 30% of an ionisation energy. One-shot gaps are wider than self-consistent ones by 10% in TiO2, 32% in CeO2, and within 5% of them in our other compounds that had both."}], "members": [{"member": "nothing", "note": "A film that we count as having left this phase is 0.19 J/m² lower in r²SCAN+rVV10. Its faces have over 11 μC/cm² of uncancelled charge. Any faces with which it leaves its phase are passed over, so its faces needn't be those that it has at other thicknesses."}, {"member": "1 × (F⁻ added on the polarisation's positive face and O replaced by F on its negative one)", "note": "The bare film that its change counts from is only metastable, 0.19 J/m² over one that has left the phase, in r²SCAN+rVV10. Its polar shift is only rough, and can be off by up to 40% of the crystal's. It's taken from its middle cations' bonded anions alone, as the film is too thin or too rearranged for their whole cages.", "r²SCAN+rVV10": 7.5, "one-shot HSE06": 8.25, "HSE06": 8.26}, {"member": "1 × (OH⁻ added on the polarisation's positive face and H⁺ added on its negative one)", "note": "The bare film that its change counts from is only metastable, 0.19 J/m² over one that has left the phase, in r²SCAN+rVV10.", "r²SCAN+rVV10": 6.45, "one-shot HSE06": 7.2, "HSE06": 7.15}], "agreement": {"margin": 0.05, "all methods": {"on_each_member's_sign": {"agree": 2, "disagree": 0}, "on_each_pair's_order": {"agree": 1, "disagree": 0}}, "one-shot HSE06 against r²SCAN+rVV10": {"on_each_member's_sign": {"agree": 2, "disagree": 0}, "on_each_pair's_order": {"agree": 1, "disagree": 0}, "mean_difference": 0.75, "mean_absolute_difference_as_percent_of_the_mean_size": 10.8, "mean_absolute_difference_in_changes_between_members_as_percent_of_their_mean_size": 0.0}, "HSE06 against r²SCAN+rVV10": {"on_each_member's_sign": {"agree": 2, "disagree": 0}, "on_each_pair's_order": {"agree": 1, "disagree": 0}, "mean_difference": 0.73, "mean_absolute_difference_as_percent_of_the_mean_size": 10.5, "mean_absolute_difference_in_changes_between_members_as_percent_of_their_mean_size": 5.7}}}, {"quantity": "the mean surface stress, in N/m", "methods_and_checks": [{"for": ["nothing"], "about": "Single points, in VASP unless another code is named, on r²SCAN+rVV10 structures that the learned potential PET-MAD searched, at 0 K with static nuclei. One-shot HSE06 is HSE06's energy and levels on r²SCAN+rVV10's orbitals, without self-consistency. It hasn't been checked against measurements. A search with twice the effort, from another seed, found a lower form, by over 0.02 J/m², in 0 of 40 bare films that keep their phase. The largest gain was 0.00 J/m², or 0% of their mean surface energy. The records give the forms so found, but a film with no such start may have missed as much."}, {"for": ["1 × (F⁻ added on the polarisation's positive face and O replaced by F on its negative one)", "1 × (OH⁻ added on the polarisation's positive face and H⁺ added on its negative one)"], "about": "Single points, in VASP unless another code is named, on r²SCAN+rVV10 structures that the learned potential PET-MAD searched, at 0 K with static nuclei. One-shot HSE06 is HSE06's energy and levels on r²SCAN+rVV10's orbitals, without self-consistency. It hasn't been checked against measurements. A search with twice the effort, from another seed, found a lower form, by over 0.02 J/m², in 3 of 34 films with an ending or moved ions that keep their phase. The largest gain was 0.09 J/m², or 8% of their mean surface energy. The records give the forms so found, but a film with no such start may have missed as much."}], "members": [{"member": "nothing", "note": "A film that we count as having left this phase is 0.19 J/m² lower in r²SCAN+rVV10. Its faces have over 11 μC/cm² of uncancelled charge. Any faces with which it leaves its phase are passed over, so its faces needn't be those that it has at other thicknesses."}, {"member": "1 × (F⁻ added on the polarisation's positive face and O replaced by F on its negative one)", "note": "The bare film that its change counts from is only metastable, 0.19 J/m² over one that has left the phase, in r²SCAN+rVV10. Its polar shift is only rough, and can be off by up to 40% of the crystal's. It's taken from its middle cations' bonded anions alone, as the film is too thin or too rearranged for their whole cages.", "r²SCAN+rVV10": 1.04}, {"member": "1 × (OH⁻ added on the polarisation's positive face and H⁺ added on its negative one)", "note": "The bare film that its change counts from is only metastable, 0.19 J/m² over one that has left the phase, in r²SCAN+rVV10.", "r²SCAN+rVV10": 2.39}]}, {"quantity": "the vacuum's level beside the polarisation's negative face, over that beside its positive one, in eV", "methods_and_checks": [{"for": ["nothing"], "about": "Single points, in VASP unless another code is named, on r²SCAN+rVV10 structures that the learned potential PET-MAD searched, at 0 K with static nuclei. One-shot HSE06 is HSE06's energy and levels on r²SCAN+rVV10's orbitals, without self-consistency. It hasn't been checked against measurements. A search with twice the effort, from another seed, found a lower form, by over 0.02 J/m², in 0 of 40 bare films that keep their phase. The largest gain was 0.00 J/m², or 0% of their mean surface energy. The records give the forms so found, but a film with no such start may have missed as much."}, {"for": ["1 × (F⁻ added on the polarisation's positive face and O replaced by F on its negative one)"], "about": "Single points, in VASP unless another code is named, on r²SCAN+rVV10 structures that the learned potential PET-MAD searched, at 0 K with static nuclei. One-shot HSE06 is HSE06's energy and levels on r²SCAN+rVV10's orbitals, without self-consistency. It hasn't been checked against measurements. A search with twice the effort, from another seed, found a lower form, by over 0.02 J/m², in 3 of 34 films with an ending or moved ions that keep their phase. The largest gain was 0.09 J/m², or 8% of their mean surface energy. The records give the forms so found, but a film with no such start may have missed as much."}, {"for": ["1 × (OH⁻ added on the polarisation's positive face and H⁺ added on its negative one)"], "about": "Single points, in VASP unless another code is named, on r²SCAN+rVV10 structures that the learned potential PET-MAD searched, at 0 K with static nuclei. One-shot HSE06 is HSE06's energy and levels on r²SCAN+rVV10's orbitals, without self-consistency. It hasn't been checked against measurements. A search with twice the effort, from another seed, found a lower form, by over 0.02 J/m², in 3 of 34 films with an ending or moved ions that keep their phase. The largest gain was 0.09 J/m², or 8% of their mean surface energy. The records give the forms so found, but a film with no such start may have missed as much. With hydrogen on the faces, the levels depend on which of several nearly tied arrangements is lowest. In 33 of our first 94 watered films with several forms, those within 0.1 eV of each other differed by over 0.5 eV in the vacuum's step, and by up to 1.9 eV, or 30% of an ionisation energy."}], "members": [{"member": "nothing", "note": "A film that we count as having left this phase is 0.19 J/m² lower in r²SCAN+rVV10. Its faces have over 11 μC/cm² of uncancelled charge. Any faces with which it leaves its phase are passed over, so its faces needn't be those that it has at other thicknesses.", "r²SCAN+rVV10": 0.98, "r²SCAN": 0.99, "PBEsol": 0.91, "LDA": 0.91}, {"member": "1 × (F⁻ added on the polarisation's positive face and O replaced by F on its negative one)", "note": "The bare film that its change counts from is only metastable, 0.19 J/m² over one that has left the phase, in r²SCAN+rVV10. Its polar shift is only rough, and can be off by up to 40% of the crystal's. It's taken from its middle cations' bonded anions alone, as the film is too thin or too rearranged for their whole cages.", "r²SCAN+rVV10": 0.69, "r²SCAN": 0.69, "PBEsol": 0.65, "LDA": 0.65}, {"member": "1 × (OH⁻ added on the polarisation's positive face and H⁺ added on its negative one)", "note": "The bare film that its change counts from is only metastable, 0.19 J/m² over one that has left the phase, in r²SCAN+rVV10.", "r²SCAN+rVV10": 0.2, "r²SCAN": 0.19, "PBEsol": 0.19, "LDA": 0.22}], "agreement": {"margin": 0.05, "all methods": {"on_each_member's_sign": {"agree": 3, "disagree": 0}, "on_each_pair's_order": {"agree": 3, "disagree": 0}}, "r²SCAN against r²SCAN+rVV10": {"on_each_member's_sign": {"agree": 3, "disagree": 0}, "on_each_pair's_order": {"agree": 3, "disagree": 0}, "mean_difference": 0.0, "mean_absolute_difference_as_percent_of_the_mean_size": 1.1, "mean_absolute_difference_in_changes_between_members_as_percent_of_their_mean_size": 2.6}, "PBEsol against r²SCAN+rVV10": {"on_each_member's_sign": {"agree": 3, "disagree": 0}, "on_each_pair's_order": {"agree": 3, "disagree": 0}, "mean_difference": -0.04, "mean_absolute_difference_as_percent_of_the_mean_size": 6.4, "mean_absolute_difference_in_changes_between_members_as_percent_of_their_mean_size": 7.7}, "LDA against r²SCAN+rVV10": {"on_each_member's_sign": {"agree": 3, "disagree": 0}, "on_each_pair's_order": {"agree": 3, "disagree": 0}, "mean_difference": -0.03, "mean_absolute_difference_as_percent_of_the_mean_size": 7.0, "mean_absolute_difference_in_changes_between_members_as_percent_of_their_mean_size": 11.5}}}, {"quantity": "the polar shift in the film's middle, as a percentage of the crystal's", "methods_and_checks": [{"for": ["nothing"], "about": "Single points, in VASP unless another code is named, on r²SCAN+rVV10 structures that the learned potential PET-MAD searched, at 0 K with static nuclei. One-shot HSE06 is HSE06's energy and levels on r²SCAN+rVV10's orbitals, without self-consistency. It hasn't been checked against measurements. A search with twice the effort, from another seed, found a lower form, by over 0.02 J/m², in 0 of 40 bare films that keep their phase. The largest gain was 0.00 J/m², or 0% of their mean surface energy. The records give the forms so found, but a film with no such start may have missed as much."}, {"for": ["1 × (F⁻ added on the polarisation's positive face and O replaced by F on its negative one)"], "about": "Single points, in VASP unless another code is named, on r²SCAN+rVV10 structures that the learned potential PET-MAD searched, at 0 K with static nuclei. One-shot HSE06 is HSE06's energy and levels on r²SCAN+rVV10's orbitals, without self-consistency. It hasn't been checked against measurements. A search with twice the effort, from another seed, found a lower form, by over 0.02 J/m², in 3 of 34 films with an ending or moved ions that keep their phase. The largest gain was 0.09 J/m², or 8% of their mean surface energy. The records give the forms so found, but a film with no such start may have missed as much."}, {"for": ["1 × (OH⁻ added on the polarisation's positive face and H⁺ added on its negative one)"], "about": "Single points, in VASP unless another code is named, on r²SCAN+rVV10 structures that the learned potential PET-MAD searched, at 0 K with static nuclei. One-shot HSE06 is HSE06's energy and levels on r²SCAN+rVV10's orbitals, without self-consistency. It hasn't been checked against measurements. A search with twice the effort, from another seed, found a lower form, by over 0.02 J/m², in 3 of 34 films with an ending or moved ions that keep their phase. The largest gain was 0.09 J/m², or 8% of their mean surface energy. The records give the forms so found, but a film with no such start may have missed as much. With hydrogen on the faces, the levels depend on which of several nearly tied arrangements is lowest. In 33 of our first 94 watered films with several forms, those within 0.1 eV of each other differed by over 0.5 eV in the vacuum's step, and by up to 1.9 eV, or 30% of an ionisation energy."}], "members": [{"member": "nothing", "note": "A film that we count as having left this phase is 0.19 J/m² lower in r²SCAN+rVV10. Its faces have over 11 μC/cm² of uncancelled charge. Any faces with which it leaves its phase are passed over, so its faces needn't be those that it has at other thicknesses.", "r²SCAN+rVV10": 60.0}, {"member": "1 × (F⁻ added on the polarisation's positive face and O replaced by F on its negative one)", "note": "The bare film that its change counts from is only metastable, 0.19 J/m² over one that has left the phase, in r²SCAN+rVV10. Its polar shift is only rough, and can be off by up to 40% of the crystal's. It's taken from its middle cations' bonded anions alone, as the film is too thin or too rearranged for their whole cages."}, {"member": "1 × (OH⁻ added on the polarisation's positive face and H⁺ added on its negative one)", "note": "The bare film that its change counts from is only metastable, 0.19 J/m² over one that has left the phase, in r²SCAN+rVV10.", "r²SCAN+rVV10": 126.0}]}]}